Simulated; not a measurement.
{"formula": "K4Ba2SnP4", "space_group": "Cc", "property": "orbital make-up of the electronic states", "method": {"name": "r²SCAN+rVV10, with Löwdin's projections of the states", "program": "our DFT code", "known_error": "In our tests on 61 crystals, our DFT code and VASP agreed within 0.05 eV on a centre and 1 point on a share nine times in ten, but another choice of orbitals often changes a share by 10 to 60% of itself, and typically moves a centre by 0.1 eV, or by 0.3 for an early metal's d and 0.7 for a metal's p."}, "notes": ["Our DFT code projects the states on free atoms' orbitals, made orthogonal by Löwdin's method, and our own script averages over energy, so counts and shares are approximate.", "A shell's centre is the mean energy of the middle 80% of its filled states, over all its element's atoms, and its marks are the means around their 10% and 90% points. Its count includes its share of the bonds, so a formally empty shell has one too.", "Energies are from the valence-band top, and states are counted down to −17 eV. A shell may have gaps between its marks, so its centre is a mean and needn't be a level. Weight in a distant band can pull a mark far out, and the centre too.", "The shares of the highest filled and the lowest empty state are means over any states that are degenerate with them. Those within 0.3 eV can differ, since a flatter band nearby can outweigh that state.", "The empty d shell of Ba is projected on for the shares, and not for the counts.", "The d shell of Ba is wide enough to take in part of the neighbours' states, so its weight in the filled states can be too high.", "These states are calculated without spin–orbit coupling, which would split Ba 5p and Sn 5p."], "caution": "Some of these results are doubtful; see the notes after them.", "values": {"filled_shells": {"K 3p": {"electrons_per_atom": 6.0, "centre_eV": -14.27, "lower_mark_eV": -14.4, "upper_mark_eV": -14.0}, "Ba 5p": {"electrons_per_atom": 6.0, "centre_eV": -12.99, "lower_mark_eV": -13.2, "upper_mark_eV": -12.4}, "Sn 5s": {"electrons_per_atom": 1.3, "centre_eV": -7.57, "lower_mark_eV": -10.3, "upper_mark_eV": -5.2}, "Sn 5p": {"electrons_per_atom": 2.5, "centre_eV": null, "lower_mark_eV": null, "upper_mark_eV": -2.0}, "P 3p": {"electrons_per_atom": 4.6, "centre_eV": -0.94, "lower_mark_eV": -2.9, "upper_mark_eV": -0.2}}, "shares_within_0.3_eV_of_the_valence_band_top_percent": {"P 3p": 89, "Ba 5d": 5, "the rest": 7}, "shares_within_0.3_eV_of_the_conduction_band_bottom_percent": {"P 3p": 14, "Ba 5d": 7, "Sn 5s": 6, "Sn 5p": 3, "the rest": 70}, "shares_of_the_highest_filled_state_percent": {"P 3p": 90, "Ba 5d": 5, "the rest": 5}, "shares_of_the_lowest_empty_state_percent": {"P 3p": 8, "Sn 5s": 6, "Ba 5d": 6, "Sn 5p": 3, "the rest": 78}}, "structure": {"cell": {"a": 10.289, "b": 17.742, "c": 7.79, "beta": 91.97}, "sites": [["K", "4a", 0, 0.0713, 0], ["K", "4a", 0.0809, 0.2362, 0.7033], ["K", "4a", 0.0893, 0.4275, 0.5467], ["K", "4a", 0.2971, 0.3547, 0.0216], ["Ba", "4a", 0.2877, 0.0269, 0.6988], ["Ba", "4a", 0.4996, 0.2371, 0.7072], ["Sn", "4a", 0.2962, 0.1666, 0.3184], ["P", "4a", 0.0886, 0.097, 0.4061], ["P", "4a", 0.2891, 0.3017, 0.421], ["P", "4a", 0.298, 0.16, 0.9888], ["P", "4a", 0.4953, 0.0958, 0.4403]], "relaxed_in": "r²SCAN+rVV10", "starting_structure": "a calculated one from the Materials Project"}, "ground_state": {"method": "r²SCAN+rVV10", "program": "our DFT code", "energy_above_hull_meV_per_atom": 0, "magnetic_order": "none"}, "notes_on_the_results": {"notes": ["Part of Sn 5p lies far down, among the s bands, which pull its lower mark down to −9.1 eV, and can pull its centre too, which comes out at −4.05 eV, so neither is given as a value.", "The highest energy at which K 3p holds most of the states is −13.95 eV, and the next band begins 0.60 eV above that. The highest energy at which Ba 5p holds most of the states is −12.60 eV, and the next band begins 2.30 eV above that.", "The rest of the states lies in shells that aren't named, such as most elements' outer s, or in no orbital, as between the atoms. At the conduction-band bottom it is so large that the named shells are a poor description. Most metals' empty p shells aren't projected on, so their neighbours' counts and shares take in part of that weight.", "The remaining notes are on the crystal's structure and ground state.", "At its size, the gap in r²SCAN+rVV10 is typically 20 to 40% too narrow, by our tests, and can be under half the real one."]}, "run_times": {"this_property": ["Our DFT code, r²SCAN+rVV10 single point with density of states, 2 runs (22 atoms, 36 k-points, 7×7×7 k-mesh for the density of states): 7.0 to 7.2 min each on 16 vCPUs (Intel Xeon).", "Of these, the runs added for the analysis of the shells (methods run: r²SCAN+rVV10) used 1.9 vCPU-hours.", "Of these, the runs added for the analysis of the band edges (methods run: r²SCAN+rVV10) used 1.9 vCPU-hours.", "A calculation may also rest on runs that weren't added for it."]}}